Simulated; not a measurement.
{"formula": "PrGdAg2O4", "space_group": "P-3m1", "property": "effective masses", "method": {"name": "r²SCAN without spin–orbit coupling or phonons, as the bare bands' conductivity masses, averaged over each edge's carriers at 300 K", "program": "Our DFT code and BoltzTraP2 26.3.1", "known_error": "We have no test on magnets or on bands as narrow as its holes', whose masses depend strongly on the functional, and whose real carriers often hop as small polarons."}, "notes": ["A carrier's mass is the harmonic mean over directions.", "The distance to the next band is the least at one k-point, among the states within 0.1 eV of the edge.", "The masses are averaged over magnetic domains.", "Spin–orbit coupling on its heavy atoms can change the masses markedly.", "Real 4f levels, which are left out, can lie within the gap, and then take the place of a band edge.", "The moments are held in their order, which a real crystal may have lost at 300 K. Another order, even of nearly the same energy, can halve or double a heavy mass.", "The magnetic cell is 4 times as large as the crystal's primitive cell. That folds the bands, so the next band can be the same one, brought from another wavevector.", "The remaining notes are on the crystal's structure and ground state.", "Pr is calculated as trivalent, with its 4f electrons held in the core, so their moment and levels are left out. Its PAW file is pslibrary's, regenerated with an added f projector that was set by agreement with VASP.", "Pr's filled 4f level can really lie above the anions' bands, and narrow the gap greatly.", "The gap in r²SCAN is usually too narrow, unless a real 4f level lies inside it.", "r²SCAN can choose the wrong magnetic order, or give one to a crystal that really has none."], "values": {"electron_mass_mₑ": 0.64, "electron_masses_by_direction_mₑ": {"in the ab plane": 0.87, "along c": 0.42}, "electron_density_of_states_mass_mₑ": 0.66, "effective_density_of_conduction_states_at_300_K_per_cm3": 1.4e+19, "distance_to_the_next_conduction_band_of_its_spin_eV": 0.4, "hole_mass_mₑ": 3.4, "hole_masses_by_direction_mₑ": {"in the ab plane": 2.7, "along c": 8.0}, "hole_density_of_states_mass_mₑ": 11, "effective_density_of_valence_states_at_300_K_per_cm3": 9.2e+20, "distance_to_the_next_valence_band_of_its_spin_eV": 0.0}, "structure": {"cell": {"a": 3.671, "c": 12.418}, "sites": [["Ag", "2d", "1/3", "2/3", 0.2543], ["Pr", "1a", 0, 0, 0], ["Gd", "1b", 0, 0, 0.5], ["O", "2d", "1/3", "2/3", 0.0895], ["O", "2d", "1/3", "2/3", 0.4192]], "relaxed_in": "r²SCAN", "starting_structure": "a calculated one from the Open Quantum Materials Database"}, "ground_state": {"method": "r²SCAN", "program": "our DFT code", "energy_above_hull_meV_per_atom": 29, "magnetic_order_without_the_4f_moments_of_Pr": "antiferromagnetic"}, "run_times": {"this_property": ["Our DFT code, r²SCAN single point with band energies, 12 runs (32 atoms, 144 k-points, spin-polarised): from 43 s (bands at 1 k-point) to 19 min (bands at 160 k-points) on 16 vCPUs, summing to 58 min.", "BoltzTraP2, band interpolation and Boltzmann transport (32 atoms, 30 bands, 746 irreducible k-points): 28 s on 4 vCPUs (Intel Xeon).", "Together these used 16 vCPU-hours."]}}